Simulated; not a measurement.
{"property": "adsorption energy", "adsorbate": "H", "adsorbate_name": "hydrogen atom", "adsorbate_formula": "H", "surface": "bare rutile SnO₂(110)", "series": ["Adsorption of single atoms on bare rutile SnO₂(110), changing the element", "Adsorption of H on bare oxides, changing the oxide", "Adsorption of H on the bare (110) faces of rutile oxides, changing the metal", "Adsorption of H on rutile SnO₂(110), changing how the surface is ended"], "definition": "The energy of the slab with one adsorbate, less those of the relaxed clean slab and the free adsorbate, so that a negative one means binding. It has no zero-point, thermal or spin–orbit term.", "method": "Plane-wave PAW DFT, with a dipole correction and Gaussian smearing of 0.01 eV, extrapolated to none. r²SCAN+rVV10 relaxed the slabs at a cutoff of 570 eV with the Γ point. rev-vdW-DF2, RPBE-D3 and HSE06-D3 are self-consistent single points on those structures, at 510 eV. D3 is the dftd3 library's, with zero damping for RPBE and Becke–Johnson damping for HSE06. The free adsorbate is in a box, at Γ. The DFT code's cutoffs are the middle of a smooth edge, and its single points have its search for lower electronic states. Its runs with the adsorbate are spin-polarised, with the total moment held. This state may have a partly filled band, so it and the clean slab also had single points with a Γ-centred 3×3 mesh, with a free moment, which ended at 0.0 μB. Those raise its energy in r²SCAN+rVV10 by 0.31 eV (8% of the first value), and give the values here. A rise from filling a band belongs to this coverage, and would be smaller for a more dilute adsorbate. The structures were relaxed on the first mesh, from which the levels, moments and other properties come too.", "slab": "The slab was cut from the bulk crystal, with 4 trilayers, of which the lowest 2 are held. Its back is bare and relaxed. Its cell has 96 O and 48 Sn, and one adsorbate on one side, which is 0.78 per nm².", "search": "The learned potential PET-MAD with D3 proposed poses from 64 starts and 8 further moves. DFT took a few steps in 3 trials, and went on to relax 2. The search didn't look for reactions with the surface or for sites beneath it, which may lie lower. Starts were put in contact, so a barrier may lie between the gas and a structure here.", "known_errors": "Against 25 measured energies of small molecules on bare MgO, TiO₂ and ZnO, r²SCAN+rVV10 passed our check. It missed them by 0.12 eV on average (20% of their mean), always binding too strongly, and changes between like cases by 0.08 eV (23%). The other methods' errors in the energies were 9% in rev-vdW-DF2, 17% in RPBE-D3, 24% in HSE06-D3 and 19% in ωB97M-V. None of those adsorbates was a radical or a reactive fragment, so this case counts as unchecked. In 76 adsorptions of molecules on silicon and, less often, its oxide and nitride, mostly weak ones, the mean differences from our values corrected to CCSD(T) were 8% (0.05 eV) for r²SCAN+rVV10, 10% for rev-vdW-DF2, 12% for ωB97M-V, 15% for RPBE-D3 and 17% for HSE06-D3. In 70 random cases, two searches that were at least as thorough as this one differed by over 0.05 eV in five (by up to 1.2 eV, or about 50%), and in a sixth only one of them found a minimum with the molecule whole. So a lower structure is missed in a few per cent or more. In 25 cases, 1.3 to 2 times the area moved the energy by 0.02 eV on average (1%), and 0.19 at most. In 27 cases on nine crystalline faces, a slab half as thick again moved it by 0.01 eV on average (1%) and 0.08 at most, but on rutile TiO₂(110) the thickness moved it by up to 0.3 eV (12%).", "notes": ["Binding on this face changes with the number of layers. On the bare slab, split water is bound about 0.1 eV (6%) more weakly than with five or six."], "doubts": ["Some of these results are doubtful; see the notes after them."], "adsorption_energy_eV": {"r²SCAN+rVV10": -3.64, "rev-vdW-DF2": -3.9, "RPBE-D3": -3.6, "HSE06-D3": null}, "why_null": {"HSE06-D3": "It was run only on the first mesh, which is too coarse for this state."}, "agreement": "The 3 functionals agree on the sign. They span 0.30 eV, or 8% of r²SCAN+rVV10's value.", "the_same_from_half_of_H2_eV": {"r²SCAN+rVV10": -1.3, "rev-vdW-DF2": -1.47, "RPBE-D3": -1.31, "HSE06-D3": null}, "energy_from_the_free_adsorbate_on_the_first_mesh_which_is_too_coarse_eV": {"r²SCAN+rVV10": -3.95, "rev-vdW-DF2": -4.2, "RPBE-D3": -3.9, "HSE06-D3": -3.86}, "in_r²SCAN+rVV10": {"geometry": {"about": "A bond here is a distance within 0.4 Å of the sum of two covalent radii, or 0.3 Å with H.", "binding": "It is bonded to 1 O of the surface.", "bonds_to_the_surface": {"adsorbate H to surface O (which had bonds to 2 Sn)": {"ang": [0.96], "bond_index_ICOBI": [0.8]}}, "height_of_its_lowest_H_over_the_outermost_O_ang": 0.92, "largest_move_in_the_slab_but_for_H_ang": {"Sn": 0.13}, "shortest_distance_to_its_periodic_images_ang": 11.71}, "parts_of_the_energy_on_the_first_mesh_eV": {"straining_the_slab": 0.69, "joining_the_two_in_those_shapes": -4.64}, "rVV10's_term_within_the_whole_eV": -0.04, "bader_charges_e": {"net_on_the_adsorbate's_atoms": 0.62, "at_its_closest_bonds_before_and_after": {"surface O (which had bonds to 2 Sn)": [-1.22, -1.28]}}, "shift_of_the_vacuum_level_on_adsorption_eV": -0.88, "moments_muB": {"free_adsorbate": 1.0, "clean_slab": 0.0, "slab_with_the_adsorbate": 1.0, "of_which_on_the_adsorbate_by_hirshfeld": 0.0, "largest_on_an_atom_of_the_slab": {"Sn": 0.04}}, "vibrations": {"about": "Harmonic and unscaled. The slab is fixed. Modes against the surface are rough, and those under 100 cm⁻¹ aren't listed.", "adsorbed_per_cm": [3717, 768, 230], "change_of_zero_point_energy_on_adsorption_eV": 0.29}, "structure": {"about": "In Å, from the slab's nearest atom, with z along the outward normal.", "cell_ang": [[11.709, 0.0, 0.0], [4.018, 10.997, 0.0], [0.0, 0.0, 30.0]], "adsorbate": ["H 0.15 -0.22 0.92"], "nearest_atoms_of_the_slab": ["O 0.00 0.00 0.00", "Sn -1.34 -1.00 -1.28", "Sn 1.40 0.92 -1.28", "O -0.07 -2.66 -1.26", "O 2.52 -0.85 -1.26", "O -2.58 -1.87 -0.01", "O 2.64 1.78 -0.01", "O 0.03 -0.04 -2.56", "O -2.46 0.76 -1.29", "O 0.13 2.57 -1.29"]}}, "orbital_levels_from_the_vacuum_eV": {"about": "A thin slab's edges differ from a thick crystal's, and may be those of either face. An empty level within 1.2 eV of the vacuum is left out.", "r²SCAN+rVV10": {"clean_slab_over_the_whole_zone": {"highest_filled": -7.83, "lowest_empty": -6.4}, "free_adsorbate": {"highest_filled": -7.98}, "with_the_adsorbate_on_the_mesh": {"highest_filled": -5.84, "lowest_empty": -5.77, "shares_of_those_on_the_adsorbate": [0.0, 0.0]}}, "HSE06": {"clean_slab_over_the_whole_zone": {"highest_filled": -8.64, "lowest_empty": -6.22}, "free_adsorbate": {"highest_filled": -8.71}, "with_the_adsorbate_on_the_mesh": {"highest_filled": -5.8, "lowest_empty": -5.59, "shares_of_those_on_the_adsorbate": [0.0, 0.0]}}}, "notes_on_the_results": {"doubts": ["In HSE06, the DFT code gave the warning gap_may_close for the slab with the adsorbate.", "Its unpaired spin is spread over the slab in r²SCAN+rVV10. A self-trapped state, which could be lower, above all in a hybrid, wasn't searched for.", "With the adsorbate the slab has little or no gap in r²SCAN+rVV10, so the energy may depend more than usual on the cell, the mesh and the functional."]}, "runs_below": "They are those on the slab with its adsorbate, and any that ran out of memory. The references' had like inputs, and are left out with their warnings. The first steps were stopped after six on purpose, which the DFT code can call a failure.", "run_times": ["search for poses with the learned potential PET-MAD-S 1.6.0 and D3 (145 atoms): 979 s on 16 vCPUs (AMD EPYC).", "r²SCAN+rVV10 first steps from several poses in the DFT code (145 atoms): 592 s on 8 vCPUs (AMD EPYC).", "r²SCAN+rVV10 relaxation (145 atoms): 344 s on 8 vCPUs (AMD EPYC).", "r²SCAN+rVV10 forces at displaced structures, for vibrations, in the DFT code (145 atoms): 550 s on 8 vCPUs (AMD EPYC).", "r²SCAN+rVV10 single point (145 atoms): 534 s on 8 vCPUs (AMD EPYC).", "rev-vdW-DF2 and RPBE single points (145 atoms): 297 s on 8 vCPUs (AMD EPYC).", "HSE06 single point (145 atoms): 24 s on one H200.", "r²SCAN+rVV10 single point (145 atoms): 432 s on 32 vCPUs (AMD EPYC).", "rev-vdW-DF2 single point (145 atoms): 317 s on 32 vCPUs (AMD EPYC).", "RPBE single point (145 atoms): 378 s on 32 vCPUs (AMD EPYC)."]}